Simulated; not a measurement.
{"material": "amorphous Ni₅₄N₂₇Zr₁₉", "nominal_atomic_percent": {"N": 27.0, "Ni": 54.0, "Zr": 19.0}, "how_its_cells_were_made": "The learned potential PET-MAD-S 1.6 cooled 6 melts of about 100 atoms (starting temperature 2800 to 3300 K) at 62 to 74 K/ps, with its pressure corrected to DFT's, to 45% of their starting temperature, and then to 300 K in a few ps. VASP, in r²SCAN at one k-point, without spin, then relaxed each glass's atoms and volume at 0 K. Springs keep nitrogen atoms from pairing while a cell is hot, so a real melt might lose that nitrogen as gas. So fast a quench leaves more disorder than a real glass has, and the composition may really crystallise or unmix.", "caution": "Some of these results are doubtful; see the notes after them.", "cell": "Number 2 of 6. One cell's values scatter about the glass's.", "atoms_in_the_cell": {"N": 28, "Ni": 55, "Zr": 19}, "structure": {"method": "A learned potential's quench, relaxed in r²SCAN by VASP.", "cubic_cell_side_angstrom": 10.639, "positions_angstrom": {"N": [[1.72, 9.03, 4.82], [8.73, 2.05, 5.35], [2.7, 8.7, 7.66], [10.48, 8.6, 7.25], [5.28, 0.78, 6.95], [10.15, 3.32, 2.74], [4.42, 9.33, 4.16], [0.31, 0.72, 8.23], [8.12, 6.23, 6.19], [10.11, 6.64, 3.78], [1.68, 2.73, 9.78], [0.15, 9.32, 10.43], [9.53, 2.02, 10.6], [10.0, 6.39, 9.31], [5.84, 6.27, 3.83], [2.85, 7.62, 1.46], [5.39, 7.73, 6.27], [4.65, 4.47, 7.49], [7.35, 3.27, 7.64], [1.82, 1.4, 5.66], [5.23, 6.38, 0.2], [7.83, 9.35, 5.34], [9.99, 0.29, 2.99], [2.72, 6.26, 9.44], [10.34, 3.4, 7.29], [7.57, 8.07, 8.64], [1.87, 6.24, 6.16], [8.13, 0.31, 7.83]], "Ni": [[6.16, 1.35, 10.49], [2.99, 5.08, 7.13], [3.38, 2.12, 10.25], [9.5, 1.7, 1.88], [3.99, 3.77, 3.3], [1.05, 0.36, 2.22], [8.35, 0.5, 0.16], [6.95, 9.19, 10.06], [2.69, 5.49, 4.69], [6.24, 3.52, 2.22], [0.72, 4.76, 6.31], [2.29, 3.04, 4.74], [1.89, 6.12, 0.61], [4.62, 1.87, 1.76], [10.09, 6.11, 1.94], [8.53, 5.77, 4.32], [3.38, 4.02, 0.95], [7.65, 2.61, 3.92], [8.47, 10.22, 3.75], [2.17, 4.52, 9.46], [3.74, 1.45, 6.15], [2.33, 2.3, 2.26], [10.48, 7.52, 0.02], [7.94, 3.07, 0.34], [6.54, 6.86, 9.53], [6.36, 0.16, 8.48], [6.73, 5.27, 0.65], [6.27, 4.58, 4.26], [4.26, 0.07, 9.64], [4.45, 3.81, 5.66], [5.36, 2.1, 4.14], [3.09, 0.19, 1.14], [8.25, 7.51, 0.8], [7.2, 6.35, 2.58], [6.97, 1.25, 2.11], [5.45, 3.48, 10.62], [5.94, 8.52, 7.89], [4.07, 10.05, 7.44], [3.97, 8.78, 2.4], [7.26, 4.47, 9.11], [5.52, 10.57, 3.26], [8.65, 6.52, 8.07], [7.46, 9.55, 1.76], [10.4, 4.82, 8.53], [9.05, 8.01, 2.97], [0.18, 9.71, 4.07], [9.04, 5.41, 10.51], [4.6, 5.34, 9.29], [1.65, 8.91, 0.79], [5.97, 7.89, 1.18], [5.34, 10.14, 0.93], [8.57, 4.21, 2.38], [1.93, 4.71, 2.63], [9.89, 9.63, 1.43], [0.03, 4.74, 3.9]], "Zr": [[6.26, 8.28, 4.37], [5.38, 2.65, 8.14], [10.55, 1.95, 4.36], [1.29, 10.08, 6.76], [6.09, 5.9, 6.81], [9.31, 9.44, 8.77], [8.63, 4.04, 6.2], [4.37, 6.07, 2.25], [1.4, 7.51, 3.16], [9.34, 7.93, 5.62], [0.79, 0.81, 10.27], [2.91, 0.19, 4.05], [7.23, 0.64, 5.95], [0.31, 3.73, 0.72], [1.29, 7.09, 8.03], [1.54, 2.52, 7.62], [3.83, 7.95, 10.09], [9.01, 2.06, 8.5], [3.37, 7.96, 5.7]]}}, "density": {"method": "The volume that VASP's r²SCAN gave after the learned potential's quench.", "known_error": "Against 31 measured amorphous metals it was 3% high on average, and its root-mean-square error in a change was 9%.", "g_per_cm3": 7.38}, "resistivity": {"method": "Calculated by the Kubo–Greenwood formula, in r²SCAN without spin, by our plane-wave PAW DFT code, at 500 eV on a shifted 3×3×3 mesh. The formula's delta function is broadened to a half-width of 0.1 eV at 1/e of its height. The conductivity is averaged over the axes. The structure is VASP's relaxed one, with no thermal motion, so the temperature enters only by the Fermi function. Spin–orbit coupling, localisation beyond the cell, and a real sample's impurities, voids and surfaces are left out.", "known_error": "It narrowly missed our bar on 93 measured amorphous metals with under 40% of Mn, Fe and Co. It was about 10% low on average, and the root-mean-square error of the logarithm was 26% (32% among films), against 53% for one constant. By a split made afterwards, the 71 that are based on transition metals give 21% against 28%, with 83% of clearly different pairs in the right order, where our bar is 85%. All ten that measure over 300 µΩ cm came out at 0.4 to 0.7 of that. Only one of the 93 held nitrogen, and none was a boride or phosphide of an early transition metal.", "at_300_k_microohm_cm": 237.0, "at_other_broadenings_microohm_cm": {"0.05 eV": 257.0, "0.2 eV": 229.0, "0.4 eV": 224.0}, "notes_on_the_results": {"cautions": ["The ten checked alloys that were calculated at over 200 µΩ cm came out at 0.5 to 1.4 of their measured values, and mostly too low."]}}, "density_of_states": {"method": "Our sums over the same levels, in r²SCAN without spin, by our plane-wave PAW DFT code, each broadened by exp(−x²/s²) with s = 0.15 eV, and counting both spins.", "known_error": "It wasn't checked against measurements. A measured Sommerfeld coefficient is larger than the bare one, by the electrons' coupling to vibrations and spins.", "at_the_fermi_level_per_ev_and_atom": 0.81}, "notes_on_the_results": {"caution": ["Some or all of this alloy's cells have partly unmixed, into domains about as wide as a cell. So the values can depend on the cell's size, and needn't be a uniform glass's."]}, "run_times": ["r²SCAN ground state and Kubo–Greenwood sums in our DFT code (102 atoms): 194 s on 16 vCPUs (AMD EPYC)."]}